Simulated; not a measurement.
{"formula": "KNaNpBr6", "space_group": "P-31c", "property": "relaxed structure and formation energy", "method": {"name": "r²SCAN+U (U = 1 eV on Np)", "program": "dft", "known_error": "On 18 oxides and halides of Np and Pu in our tests, each left out of the fit of its elements' energies, it missed measured formation enthalpies by 0.04 eV per atom on average, but, partly against estimated enthalpies, it put some halides 0.05 to 0.27 too low."}, "notes": ["A learned potential took the relaxation's first steps, and DFT finished it. No distortion of lower symmetry was looked for, except any that an order of spins or orbitals brings, so the crystal may be unstable against one.", "The values with spin–orbit coupling rest on a further run, with no atom moved and the spins started along c. All the others leave it out.", "The hull is built from a list of measured and predicted phases of these elements, in the same method. Most of those were relaxed by a learned potential and then loosely by DFT, which in a few left the potential's cell as it was.", "The energies of the metals with a U, and of O₂, F₂ and Cl₂, each have a shift that is fitted to measured formation enthalpies.", "In our tests on halides, partly against estimated enthalpies, the method favoured trivalent Np too much, by up to 0.25 eV per atom, which bears on the energy above the hull.", "The formation energy is relative to bcc K, bcc Na, Np's fitted energy and solid Br₂.", "Our list of phases has no other structure of this formula, so none was compared.", "The moments on neptunium are the spins alone, without the orbital moment, which opposes the spin and is usually as large or larger. The real moments on neptunium, and their order, may be quite different, or they may vanish.", "Neptunium has no stable isotope, so this crystal is radioactive.", "The formation energy isn't corrected for spin–orbit coupling.", "In our tests on NpO₂ and PuO₂, the gap in r²SCAN+U was 0.9 to 1.4 eV too narrow (against the measured gaps in McCleskey et al., J. Appl. Phys. 113, 013515, 2013).", "With spin–orbit coupling a gap in r²SCAN+U is usually too narrow, so it needn't be nearer the real one than the gap without.", "r²SCAN+U can choose the wrong magnetic order, or give one to a crystal that really has none."], "caution": "Some of these results are doubtful; see the notes after them.", "values": {"formation_energy_eV_per_atom": -1.776, "energy_above_hull_meV_per_atom": 2, "band_gap_eV": 2.07, "gap_is_direct": true, "least_direct_gap_eV": 2.07, "density_g_per_cm3": 3.86, "volume_Å3_per_atom": 37.22, "magnetic_order": "ferromagnetic", "kind_of_order_is_decided_in_this_method": false, "net_moment_μB_per_formula_unit": 3.0, "band_gap_with_spin_orbit_eV": 1.95, "dimensions_of_bonding": 3, "is_polar": false, "nearest_neighbours_Å": {"Np–Br": 2.78, "Na–Br": 2.96, "K–Br": 3.3}, "neighbours": {"K": "6 Br at 3.30 Å [KBr₆ octahedron]", "Na": "6 Br at 2.96 Å [NaBr₆ octahedron, angles 80 to 94°]", "Np": "6 Br at 2.78 Å [NpBr₆ octahedron, angles 86 to 94°]", "Br": "1 Np at 2.78 Å, 1 Na at 2.96 Å and 1 K at 3.30 Å"}, "lowest_mixture_of_other_formulas": [{"formula": "K2NpBr6", "space_group": "P2_1/c", "share_of_atoms": 0.5, "formation_energy_eV_per_atom": -1.846, "structure_is_from": "Alexandria"}, {"formula": "Na2NpBr6", "space_group": "P-3m1", "share_of_atoms": 0.5, "formation_energy_eV_per_atom": -1.71, "structure_is_by_analogy": true}], "energy_above_that_mixture_meV_per_atom": 2}, "structure": {"cell": {"a": 7.443, "c": 13.965}, "sites": [["K", "2b", 0, 0, 0], ["Na", "2c", "1/3", "2/3", 0.25], ["Np", "2d", "2/3", "1/3", 0.25], ["Br", "12i", 0.0192, 0.3723, 0.6351]], "relaxed_in": "r²SCAN+U (U = 1 eV on Np)", "before_relaxation": {"source": "a calculated one from the Alexandria database", "space_group": "P-31c", "cell": {"a": 7.548, "c": 14.19}, "sites": [["K", "2b", 0, 0, 0], ["Na", "2c", "1/3", "2/3", 0.25], ["Np", "2d", "2/3", "1/3", 0.25], ["Br", "12i", 0.0234, 0.3759, 0.6366]]}}, "notes_on_the_results": {"notes": ["Through its 6 Br, Na shares edges with 3 Np. Through its 6 Br, Np shares edges with 3 Na. That count leaves out K.", "The magnetic order is undecided, since the lowest states are too close to rank with confidence. The spins lie 7.4 Å or more apart and hardly couple, so they would be paramagnetic at all but the lowest temperatures.", "The gap depends on the order: in r²SCAN+U and on the same k-points, another state, with opposed spins and no net moment, has a gap that is 0.11 eV wider.", "Occupations of the f shells' natural orbitals, out of 1 for each spin, with U = 1 eV on Np: Np, majority 1.00 × 3, 0.17, 0.16 × 2, 0.00 and minority 0.10, 0.09 × 2, 0.03 × 2, 0.02, 0.00. These 5f orbitals are found without spin–orbit coupling, which would mix them, so the real states are combinations of them.", "The electrons with a U may settle in several states, and this is the lowest that a search found in this cell.", "The band gap is direct, at Γ. Both edges of the gap belong to the majority spin."]}, "run_times": {"relaxation_and_ground_state": ["The learned potential PET-OMat, first guess at the structure, which DFT may not use (18 atoms): 6 s on 4 vCPUs (AMD EPYC).", "r²SCAN+U single point, 8 runs (18 atoms): from 12 s (18 k-points, light settings) to 79 s (18 k-points, spin-polarised) on 4 vCPUs, summing to 6.9 min.", "r²SCAN+U single point, 4 runs (36 atoms, spin-polarised, light settings): from 23 s (9 k-points) to 83 s (16 k-points) on 16 vCPUs (Intel Xeon), summing to 3.7 min.", "r²SCAN+U search for the lowest filling of the orbitals, 2 runs (18 atoms, spin-polarised, light settings): 30 s (4 k-points) and 43 s (2×2×2 k-mesh) on 4 vCPUs (Intel Xeon).", "r²SCAN+U relaxation, 3 runs (18 atoms, spin-polarised): from 76 s (75 k-points, 2 steps) to 1.8 min (18 k-points, 9 steps) on 16 vCPUs, summing to 4.8 min.", "r²SCAN+U single point with band energies, 3 runs (18 atoms, spin-polarised): from 28 s (12 k-points, bands at 12 k-points) to 96 s (75 k-points, bands at 30 k-points) on 16 vCPUs (Intel Xeon), summing to 2.7 min.", "r²SCAN+U+SOC single point with band energies, 2 runs (18 atoms, 12 k-points): 3.5 min (bands at 12 k-points) and 7.0 min (with a search for the band edges over many further k-points) on 16 vCPUs.", "Together these used 6.3 vCPU-hours."]}}